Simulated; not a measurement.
{"material": "amorphous Ti₀.₇Mg₀.₃O₁.₇ on Ge", "family": "amorphous insulators on silicon, germanium and other cubic channels", "design": {"channel": "Ge", "host": "Ti", "guest": "Mg", "share": 0.3, "nitrogen": 0}, "what": "one cell of amorphous Ti₀.₇Mg₀.₃O₁.₇", "formula": "Mg12Ti28O68", "method": "Quenched from the melt with the learned potential PET-MAD, which also gave the vibrations, and relaxed with its cell in r²SCAN (our DFT code). The gap with vibrations is from one snapshot, so its difference from the gap at rest is noisy. A gap is at Γ. It passes over one filled level for every 20 anions, and up to as many empty ones that are spread over fewer than ten atoms. The number of empty levels that are passed over is 0 in r²SCAN, 0 in HSE06, and in dielectric-dependent PBE0 0 at rest and 2 in the snapshot. So those four gaps may not all end on the same level. With no empty level passed over in each, and the same filled ones, the gaps would be 3.43, 4.64, 5.32 and 5.00 eV. Our DFT code is version 0.2.0, and VASP is version 6.6.1, in our patched build r10. PET-MAD gives forces in two ways, as the gradient of its energy and by a quicker direct prediction, which needn't agree with it. This cell was quenched with the gradient, and the glasses in the method's own check against measurements with the direct forces. The optical permittivity is from r²SCAN in VASP.", "check_against_measurements": {"summary": "This method failed its check, against internal photoemission from one group on 12 channels and photoemission from seven groups on silicon. Between channels, a change in the insulator's conduction edge over the channel's valence edge was 0.68 eV off (root mean square), where 0.5 was allowed and predicting no change gives 0.70. A change of insulator was 0.69 eV off for electrons, against 0.64, and 0.87 for holes, against 0.92. Without silica, both were about twice as far off as predicting no change. Against internal photoemission, the conduction edges of insulators other than silica lay 0.5 eV too low on silicon, on average, and 0.5 eV too high on germanium. Barriers for holes were 0.7 eV too high on average, and Al₂O₃'s and HfO₂'s on silicon 0.9 to 2.3 eV too high. Nine of the alloy channels weren't compared, SiGe among them. The channel's gap, which the barrier for electrons subtracts, is unchecked, as are the density, the permittivity and the bonds.", "properties": {}}, "caveats": ["By our own rule, a cell is partly crystallised if its cations' strongest Bragg peak is over half a perfect crystal's. Glassy ones have 0.15 to 0.4 of it, and some lie between.", "The hybrid's gaps of these glasses can miss those of real films by about 2 eV either way. Silica's is 9.9 eV against a measured 8.9 (Afanas'ev and Stesmans, 2000)."], "quench_ps": 14.4, "partly_crystallised": false, "density_g_cm3": 3.35, "optical_permittivity_zz": 4.144, "gap_ev": {"r2scan": 3.43, "hse06": 4.637, "dielectric_dependent_pbe0": 5.324, "dielectric_dependent_pbe0_with_vibrations": 5.289}, "cations": {"Mg": {"anions_around": 5.333, "median_bond_angstrom": 2.088}, "Ti": {"anions_around": 5.214, "median_bond_angstrom": 1.902}}, "largest_force_left_ev_angstrom": 0.047, "structure_from_learned_potential": {"lattice_angstrom": [[11.125, 0.0, 0.0], [0.0, 11.125, 0.0], [0.0, 0.0, 11.125]], "sites_fractional": [["O", 0.4993, 0.9025, 0.5527], ["O", 0.3476, 0.4486, 0.6166], ["O", 0.1147, 0.1952, 0.5035], ["O", 0.7925, 0.2398, 0.8532], ["O", 0.635, 0.851, 0.8005], ["O", 0.5133, 0.6723, 0.9389], ["Ti", 0.593, 0.9613, 0.6751], ["Ti", 0.9093, 0.411, 0.2241], ["Ti", 0.0874, 0.7597, 0.9951], ["O", 0.3442, 0.0866, 0.1287], ["Ti", 0.6975, 0.8241, 0.261], ["O", 0.0221, 0.1634, 0.9639], ["O", 0.0142, 0.8375, 0.6033], ["Ti", 0.6409, 0.3749, 0.1518], ["Ti", 0.0443, 0.4905, 0.5906], ["O", 0.3122, 0.5561, 0.8295], ["Mg", 0.4496, 0.8813, 0.3779], ["Ti", 0.3344, 0.873, 0.6058], ["O", 0.5201, 0.4179, 0.7736], ["O", 0.9961, 0.5859, 0.7262], ["Mg", 0.1504, 0.4419, 0.034], ["Mg", 0.9987, 0.9127, 0.2052], ["Ti", 0.7424, 0.0754, 0.8754], ["O", 0.996, 0.3724, 0.915], ["O", 0.0852, 0.6009, 0.9777], ["O", 0.2332, 0.3413, 0.8999], ["Ti", 0.8614, 0.8821, 0.5281], ["O", 0.0341, 0.8111, 0.8501], ["O", 0.6215, 0.3348, 0.5398], ["O", 0.246, 0.7883, 0.7154], ["Mg", 0.2184, 0.758, 0.3446], ["O", 0.3317, 0.7618, 0.4815], ["O", 0.8221, 0.2933, 0.1439], ["O", 0.4444, 0.0544, 0.3437], ["Ti", 0.8873, 0.2528, 0.9868], ["O", 0.3133, 0.243, 0.708], ["Mg", 0.6171, 0.5832, 0.336], ["O", 0.3174, 0.5202, 0.0756], ["O", 0.8094, 0.7405, 0.6365], ["Mg", 0.1187, 0.2991, 0.33], ["O", 0.9161, 0.0564, 0.245], ["O", 0.7973, 0.6539, 0.9136], ["O", 0.1818, 0.1145, 0.3098], ["Ti", 0.1152, 0.0185, 0.4335], ["Ti", 0.7827, 0.5814, 0.6145], ["Mg", 0.8185, 0.7996, 0.8064], ["Mg", 0.288, 0.5694, 0.4836], ["O", 0.3429, 0.2431, 0.4542], ["O", 0.9564, 0.0357, 0.5068], ["O", 0.6175, 0.0127, 0.9669], ["Ti", 0.7768, 0.1091, 0.207], ["O", 0.0799, 0.3448, 0.6804], ["Ti", 0.4963, 0.0991, 0.0526], ["Ti", 0.3598, 0.4056, 0.7808], ["O", 0.2061, 0.0796, 0.8628], ["O", 0.1382, 0.626, 0.5621], ["O", 0.2368, 0.9839, 0.5358], ["O", 0.7529, 0.6617, 0.2345], ["O", 0.0917, 0.8797, 0.3509], ["O", 0.9493, 0.7731, 0.1039], ["O", 0.7347, 0.9574, 0.5885], ["O", 0.1611, 0.4205, 0.4708], ["Ti", 0.3435, 0.1588, 0.2981], ["Mg", 0.0353, 0.0034, 0.8723], ["O", 0.5276, 0.488, 0.2008], ["O", 0.5755, 0.2187, 0.1374], ["O", 0.8551, 0.9691, 0.839], ["O", 0.4408, 0.9128, 0.0233], ["O", 0.0215, 0.1287, 0.7391], ["Ti", 0.0924, 0.7333, 0.6897], ["O", 0.7479, 0.4856, 0.7392], ["Mg", 0.9358, 0.5361, 0.8863], ["Ti", 0.1044, 0.2577, 0.841], ["O", 0.672, 0.9832, 0.2196], ["O", 0.2601, 0.5916, 0.3056], ["Ti", 0.289, 0.923, 0.1037], ["O", 0.0624, 0.382, 0.1802], ["O", 0.7283, 0.1867, 0.3542], ["O", 0.5676, 0.7645, 0.3269], ["O", 0.6868, 0.7995, 0.0731], ["Ti", 0.7735, 0.3121, 0.4311], ["O", 0.4447, 0.1765, 0.9226], ["O", 0.415, 0.9775, 0.7392], ["Ti", 0.2427, 0.2984, 0.5575], ["O", 0.6342, 0.1114, 0.7383], ["Ti", 0.3535, 0.6338, 0.9637], ["O", 0.1221, 0.9227, 0.0738], ["O", 0.8878, 0.5236, 0.099], ["O", 0.9344, 0.3239, 0.3687], ["O", 0.6692, 0.4314, 0.0111], ["O", 0.8223, 0.8421, 0.3775], ["Ti", 0.9764, 0.18, 0.5972], ["Ti", 0.8198, 0.6712, 0.0841], ["Ti", 0.3618, 0.482, 0.2398], ["Mg", 0.6964, 0.2937, 0.7082], ["O", 0.6373, 0.5773, 0.5297], ["Mg", 0.6395, 0.5373, 0.876], ["O", 0.896, 0.5059, 0.5195], ["O", 0.3202, 0.8573, 0.2416], ["O", 0.8342, 0.26, 0.5888], ["O", 0.306, 0.3316, 0.2459], ["O", 0.7322, 0.4299, 0.3056], ["Ti", 0.5765, 0.8389, 0.961], ["Ti", 0.5209, 0.4569, 0.5553], ["O", 0.2621, 0.7655, 0.0044], ["Ti", 0.3485, 0.1103, 0.8057], ["O", 0.4506, 0.4968, 0.4153], ["O", 0.808, 0.1067, 0.0326]]}, "structure_after_r2scan": {"lattice_angstrom": [[11.005, -0.182, -0.354], [-0.182, 11.162, 0.185], [-0.354, 0.185, 10.992]], "sites_fractional": [["O", 0.5003, 0.8919, 0.5521], ["O", 0.3423, 0.4472, 0.6091], ["O", 0.1131, 0.1965, 0.49], ["O", 0.8116, 0.2301, 0.8876], ["O", 0.6466, 0.8732, 0.8143], ["O", 0.5105, 0.6924, 0.937], ["Ti", 0.5985, 0.9677, 0.6718], ["Ti", 0.876, 0.3939, 0.2214], ["Ti", 0.0799, 0.7489, 0.991], ["O", 0.3363, 0.0881, 0.1148], ["Ti", 0.6959, 0.8171, 0.2673], ["O", 0.0641, 0.1674, 0.9661], ["O", 0.0203, 0.8165, 0.5839], ["Ti", 0.6112, 0.37, 0.1578], ["Ti", 0.0393, 0.4804, 0.5652], ["O", 0.3107, 0.5585, 0.8157], ["Mg", 0.443, 0.8715, 0.3719], ["Ti", 0.3296, 0.8765, 0.5957], ["O", 0.5213, 0.4406, 0.7592], ["O", 0.9829, 0.5748, 0.711], ["Mg", 0.1583, 0.4292, 0.0458], ["Mg", 0.9882, 0.9477, 0.1676], ["Ti", 0.7571, 0.0718, 0.889], ["O", 0.0001, 0.3728, 0.9106], ["O", 0.0783, 0.5899, 0.9877], ["O", 0.2423, 0.3479, 0.8997], ["Ti", 0.8603, 0.8756, 0.5419], ["O", 0.0227, 0.7874, 0.8378], ["O", 0.6312, 0.341, 0.5499], ["O", 0.2508, 0.786, 0.7104], ["Mg", 0.2041, 0.7677, 0.321], ["O", 0.3177, 0.7681, 0.4684], ["O", 0.7829, 0.2727, 0.1459], ["O", 0.4297, 0.0471, 0.3465], ["Ti", 0.9312, 0.2324, 0.0225], ["O", 0.3036, 0.2433, 0.7049], ["Mg", 0.6104, 0.5797, 0.3434], ["O", 0.32, 0.5403, 0.0691], ["O", 0.8094, 0.7421, 0.6556], ["Mg", 0.1105, 0.2915, 0.3122], ["O", 0.9414, 0.0695, 0.2929], ["O", 0.7895, 0.6534, 0.9222], ["O", 0.1851, 0.1214, 0.2957], ["Ti", 0.1005, 0.021, 0.409], ["Ti", 0.8028, 0.5792, 0.6352], ["Mg", 0.8259, 0.8052, 0.822], ["Mg", 0.2872, 0.5801, 0.4771], ["O", 0.3468, 0.259, 0.4324], ["O", 0.9611, 0.0249, 0.5245], ["O", 0.6363, 0.0316, 0.9951], ["Ti", 0.794, 0.1095, 0.2381], ["O", 0.0825, 0.3507, 0.6676], ["Ti", 0.4937, 0.1033, 0.0507], ["Ti", 0.3579, 0.4107, 0.7752], ["O", 0.2416, 0.025, 0.8769], ["O", 0.1391, 0.6139, 0.5626], ["O", 0.226, 0.9832, 0.5237], ["O", 0.7484, 0.6579, 0.2433], ["O", 0.0827, 0.8882, 0.3226], ["O", 0.9504, 0.7718, 0.1043], ["O", 0.7366, 0.9606, 0.5932], ["O", 0.1574, 0.4216, 0.4531], ["Ti", 0.3505, 0.1606, 0.2819], ["Mg", 0.0585, 0.0069, 0.8814], ["O", 0.514, 0.485, 0.2113], ["O", 0.5229, 0.2227, 0.1662], ["O", 0.8749, 0.9727, 0.8556], ["O", 0.4458, 0.9255, 0.0166], ["O", 0.0523, 0.1325, 0.7435], ["Ti", 0.0944, 0.7204, 0.6861], ["O", 0.7661, 0.476, 0.7621], ["Mg", 0.9248, 0.5291, 0.8818], ["Ti", 0.1019, 0.2803, 0.8346], ["O", 0.688, 0.9837, 0.2377], ["O", 0.2465, 0.602, 0.2944], ["Ti", 0.2818, 0.9298, 0.0751], ["O", 0.0162, 0.3281, 0.1495], ["O", 0.7367, 0.1858, 0.3751], ["O", 0.5598, 0.759, 0.3221], ["O", 0.695, 0.8074, 0.0815], ["Ti", 0.773, 0.3187, 0.4493], ["O", 0.4548, 0.1812, 0.9115], ["O", 0.4244, 0.9912, 0.7199], ["Ti", 0.249, 0.3012, 0.54], ["O", 0.6558, 0.1152, 0.7465], ["Ti", 0.3493, 0.6464, 0.9482], ["O", 0.1105, 0.9246, 0.0483], ["O", 0.8812, 0.5211, 0.1139], ["O", 0.9357, 0.3396, 0.3727], ["O", 0.6304, 0.4292, 0.0143], ["O", 0.8164, 0.8297, 0.3946], ["Ti", 0.9891, 0.1703, 0.5959], ["Ti", 0.8178, 0.6707, 0.0943], ["Ti", 0.3464, 0.4943, 0.2389], ["Mg", 0.7257, 0.29, 0.7245], ["O", 0.6433, 0.5792, 0.5491], ["Mg", 0.6395, 0.5396, 0.876], ["O", 0.8735, 0.4996, 0.5143], ["O", 0.3137, 0.8592, 0.2176], ["O", 0.8493, 0.2562, 0.6003], ["O", 0.2592, 0.3578, 0.2142], ["O", 0.7222, 0.4213, 0.3046], ["Ti", 0.5803, 0.8519, 0.9666], ["Ti", 0.5271, 0.461, 0.5683], ["O", 0.2528, 0.7709, 0.9832], ["Ti", 0.3503, 0.1045, 0.7985], ["O", 0.4481, 0.5113, 0.422], ["O", 0.8698, 0.0799, 0.0709]]}, "run_times": ["r²SCAN and HSE06 on the channel's crystal in our DFT code (8 atoms): 44 s on 16 vCPUs (Intel Xeon).", "melt and quench of the insulator on the channel with PET-MAD, 10 runs (239 atoms): 618 to 2,309 s each on 16 vCPUs (AMD EPYC, Intel Xeon).", "r²SCAN relaxation of the stack in our DFT code, 10 runs (239 atoms): 233 to 560 s each on 16 vCPUs (AMD EPYC, Intel Xeon).", "melt, quench and vibrations of the glass with PET-MAD, on its energy's gradient, 6 runs (108 atoms): 3,245 to 3,509 s each on 4 vCPUs (AMD EPYC).", "r²SCAN relaxation of the glass in our DFT code, 6 runs (108 atoms): 197 to 455 s each on 16 vCPUs (AMD EPYC).", "levels of the glass in our DFT code, once with HSE06 and twice with dielectric-dependent PBE0, 6 runs (108 atoms): 265 to 633 s each on 16 vCPUs (AMD EPYC, Intel Xeon)."]}